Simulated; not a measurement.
{"formula": "CsHSO4", "space_group": "P2_1/c", "property": "orbital make-up of the electronic states", "method": {"name": "r²SCAN, with Löwdin's projections of the states", "program": "our DFT code", "known_error": "In our tests on 61 crystals, our DFT code and VASP agreed within 0.05 eV on a centre and 1 point on a share nine times in ten, but another choice of orbitals often changes a share by 10 to 60% of itself, and typically moves a centre by 0.1 eV, or by 0.3 for an early metal's d and 0.7 for a metal's p."}, "notes": ["Our DFT code projects the states on free atoms' orbitals, made orthogonal by Löwdin's method, and our own script averages over energy, so counts and shares are approximate.", "A shell's centre is the mean energy of the middle 80% of its filled states, over all its element's atoms, and its marks are the means around their 10% and 90% points. Its count includes its share of the bonds, so a formally empty shell has one too.", "What a shell has below the lowest energy that is counted, as in the 2s bands of N, O and F, is left out, so its count can be short.", "Energies are from the valence-band top, and states are counted down to −12 eV, or −17 for Cs 5p. A shell may have gaps between its marks, so its centre is a mean and needn't be a level. Weight in a distant band can pull a mark far out, and the centre too.", "The shares of the highest filled and the lowest empty state are means over any states that are degenerate with them. Those within 0.3 eV can differ, since a flatter band nearby can outweigh that state.", "The empty d shell of Cs isn't projected on, so the other atoms' shares take in part of that weight.", "These states are calculated without spin–orbit coupling, which would split Cs 5p.", "The remaining notes are on the crystal's structure and ground state.", "The gap in r²SCAN is typically 20 to 30% too narrow, by our tests."], "caution": "Some of these results are doubtful; see the notes after them.", "values": {"filled_shells": {"Cs 5p": {"electrons_per_atom": 6.0, "centre_eV": -5.48, "lower_mark_eV": -6.1, "upper_mark_eV": -4.5}, "H 1s": {"electrons_per_atom": 0.4, "centre_eV": -8.16, "lower_mark_eV": -10.0, "upper_mark_eV": -3.6}, "S 3p": {"electrons_per_atom": 1.3, "centre_eV": -5.87, "lower_mark_eV": -8.7, "upper_mark_eV": -3.3}, "O 2p": {"electrons_per_atom": 4.9, "centre_eV": -2.68, "lower_mark_eV": -7.0, "upper_mark_eV": -0.3}}, "shares_within_0.3_eV_of_the_valence_band_top_percent": {"O 2p": 99, "the rest": 1}, "shares_within_0.3_eV_of_the_conduction_band_bottom_percent": {"O 2p": 4, "H 1s": 4, "the rest": 91}, "shares_of_the_highest_filled_state_percent": {"O 2p": 99, "the rest": 1}, "shares_of_the_lowest_empty_state_percent": {"H 1s": 4, "O 2p": 3, "the rest": 93}}, "structure": {"cell": {"a": 8.188, "b": 5.8, "c": 11.077, "beta": 119.08}, "sites": [["Cs", "4e", 0.2144, 0.2416, 0.3466], ["H", "4e", 0.4664, 0.5096, 0.7169], ["S", "4e", 0.2556, 0.7336, 0.1022], ["O", "4e", 0.1076, 0.7376, 0.9604], ["O", "4e", 0.1972, 0.746, 0.2068], ["O", "4e", 0.3716, 0.539, 0.6167], ["O", "4e", 0.3871, 0.5402, 0.1291]], "relaxed_in": "r²SCAN", "starting_structure": "a calculated one from the Materials Project"}, "ground_state": {"method": "r²SCAN", "program": "our DFT code", "energy_above_hull_meV_per_atom": 0, "magnetic_order": "none"}, "notes_on_the_results": {"notes": ["The highest energy at which Cs 5p holds most of the states is −4.70 eV, and the next band begins 0.50 eV above that.", "The rest of the states lies in shells that aren't named, such as most elements' outer s, or in no orbital, as between the atoms. At the conduction-band bottom it is so large that the named shells are a poor description. Most metals' empty p shells aren't projected on, so their neighbours' counts and shares take in part of that weight."]}, "run_times": {"this_property": ["Our DFT code, r²SCAN single point with density of states (28 atoms, 60 k-points, 420-point k-mesh for the density of states): 38 s on 16 vCPUs (AMD EPYC)."]}}